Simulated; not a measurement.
{"formula": "LuBi3O6", "space_group": "R-3", "property": "electric field gradients and quadrupole couplings", "method": {"name": "r²SCAN", "program": "dft", "known_error": "In our tests on 74 crystals, 83 quadrupole couplings of various elements lay typically 10% from the measured ones, and within 25% four times in five, though small ones can be far off."}, "notes": ["The gradients are for atoms at rest. Vzz is the tensor's principal value of largest size. A coupling is the size of eQVzz/h, for the isotope's tabulated quadrupole moment Q (Stone, IAEA, INDC(NDS)-0833, 2021, and for Bi arXiv:2503.19488). A site's number counts its element's sites in the structure's order. The gradients are calculated with harder PAW data than usual, which can change the gradients at elements other than Bi by about a tenth.", "Spin–orbit coupling is left out, which can move the gradients at and beside Lu and Bi. In our tests it moved some heavy elements' by next to nothing, and Bi's in Bi₂Se₃ by over half.", "The remaining notes are on the crystal's structure and ground state.", "With spin–orbit coupling a gap in r²SCAN is usually too narrow, so it needn't be nearer the real one than the gap without."], "caution": "Some of these results are doubtful; see the notes after them.", "values": {"sites": {"Lu1": {"Vzz_1e21_V_per_m2": -22.7, "asymmetry": 0.0, "isotope": "175Lu", "quadrupole_coupling_size_MHz": 1920, "highest_NQR_line_MHz": 411}, "Lu2": {"Vzz_1e21_V_per_m2": 8.83, "asymmetry": 0.0, "isotope": "175Lu", "quadrupole_coupling_size_MHz": 745, "highest_NQR_line_MHz": 160}, "Bi": {"Vzz_1e21_V_per_m2": 36.5, "asymmetry": 0.95, "Vzz_axis": "at right angles to c", "isotope": "209Bi", "quadrupole_coupling_size_MHz": 372, "highest_NQR_line_MHz": 57.2}, "O1": {"Vzz_1e21_V_per_m2": 5.55, "asymmetry": 0.73, "isotope": "17O", "quadrupole_coupling_size_MHz": 3.43, "highest_NQR_line_MHz": 0.949}, "O2": {"Vzz_1e21_V_per_m2": 5.25, "asymmetry": 0.38, "isotope": "17O", "quadrupole_coupling_size_MHz": 3.25, "highest_NQR_line_MHz": 0.949}}}, "structure": {"cell": {"a": 10.336, "c": 10.951}, "sites": [["Lu", "3a", 0, 0, 0], ["Lu", "3b", 0, 0, 0.5], ["Bi", "18f", 0.0494, 0.257, 0.2058], ["O", "18f", 0.021, 0.1737, 0.869], ["O", "18f", 0.0526, 0.202, 0.3921]], "relaxed_in": "r²SCAN", "starting_structure": "a calculated one from the Materials Project"}, "ground_state": {"method": "r²SCAN", "program": "dft", "energy_above_hull_meV_per_atom": 67, "magnetic_order": "none"}, "notes_on_the_results": {"notes": ["By Löwdin's projections, Bi's p orbital along the axis of Vzz holds 0.51 electrons, and the two across it 0.58 each on average. These counts move charge from anions to cations, so they compare only between sites with like neighbours, and to about 0.03 electron. In our tests an imbalance of under 0.2 electron followed the gradient poorly.", "Where the asymmetry is near 1, Vzz's sign and axis say little.", "The remaining notes are on the crystal's structure and ground state.", "Without spin–orbit coupling, a wide gap in r²SCAN of an oxide of Bi is typically within about 10% of the measured edge of absorption."]}, "run_times": {"this_property": ["r²SCAN single point with electric field gradients (20 atoms, 128 k-points, 800 eV cutoff): 20 s on 16 vCPUs (AMD EPYC).", "r²SCAN single point (20 atoms, 128 k-points): 11 s on 16 vCPUs (AMD EPYC).", "Together these used 8.3 vCPU-minutes."]}}